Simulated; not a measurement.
{"formula": "Bi3O4Cl", "space_group": "C2/c", "property": "relaxed structure and ground state", "method": {"name": "PBE", "program": "dft", "in_general": "The crystal is relaxed with density functional theory in a plane-wave PAW code, using PBE, a GGA functional, with spin. DFT starts from a learned potential's guess (PET-MAD or PET-OMat) where that lies near the starting structure, and from the starting structure too where the guess goes far. A few collinear magnetic orders are tried wherever a moment survives, and the relaxation keeps the starting symmetry unless such an order lowers it. All this is at 0 K, for perfectly ordered crystals, without zero-point energy, spin–orbit coupling, a Hubbard U or long-range dispersion forces.", "caveats": ["Spin–orbit coupling, which is left out, may narrow this gap. In our tests on 266 insulators with bismuth, pooled over methods from PBE and r²SCAN to hybrids and G₀W₀, it took 0.45 eV off the gap in the median, and up to 1.7."]}, "structure": {"cell": {"a": 19.741, "b": 5.795, "c": 5.822, "beta": 107.01}, "sites": [["Bi", "4e", 0, 0.7003, 0.25], ["Bi", "8f", 0.1445, 0.201, 0.447], ["O", "8f", 0.0654, 0.431, 0.4901], ["O", "8f", 0.091, 0.0402, 0.1121], ["Cl", "4c", 0.25, 0.25, 0]], "relaxed_in": "PBE", "starting_structure": "a measured one from the Crystallography Open Database", "before_relaxation": {"space_group": "C2/c", "cell": {"a": 19.281, "b": 5.648, "c": 5.695, "beta": 105.65}, "sites": [["Bi", "4e", 0, 0.7075, 0.25], ["Bi", "8f", 0.1466, 0.2078, 0.4332], ["O", "8f", 0.0651, 0.4337, 0.4794], ["O", "8f", 0.0931, 0.0381, 0.1074], ["Cl", "4c", 0.25, 0.25, 0]]}}, "values": {"volume_Å3_per_atom": 19.9, "density_g_per_cm3": 7.58, "formation_energy_eV_per_atom": -1.232, "band_gap_eV": 2.45, "least_direct_gap_eV": 2.52, "magnetic_order": "none"}, "measured": ["Measured at an unlisted temperature: a = 19.281 Å, b = 5.648 Å, c = 5.695 Å and β = 105.65° (Zeitschrift für Kristallographie - New Crystal Structures 213, 695, 1998; COD 8101670). The relaxed volume is 6.7% larger. In the measured cell, the relaxed fractional coordinates put every atom within 0.11 Å of its measured place."], "notes_on_the_results": {"notes": ["Relaxed Bi₃O₄Cl: space group C2/c, 16 atoms in the primitive cell, 19.90 Å³ per atom, 7.58 g/cm³", "Neighbours: Bi1 has 8 O (4 at 2.24 to 2.38 and 4 at 2.78 to 2.93 Å). Bi2 has 3 O (1 at 2.12 and 2 at 2.14 Å), 4 Cl (2 at 3.30, 1 at 3.77 and 1 at 3.79 Å) and 3 Bi (2 at 3.73 and 1 at 3.81 Å) [1 more O at 3.41 Å]. O1 has 3 Bi (1 at 2.12, 1 at 2.24 and 1 at 2.38 Å). O2 has 4 Bi (2 at 2.14, 1 at 2.78 and 1 at 2.93 Å, the nearest two 121° apart). Cl has 8 Bi (4 at 3.30, 2 at 3.77 and 2 at 3.79 Å). The shortest Bi–Bi distance is 3.72 Å.", "Formation energy: −1.232 eV per atom, from rhombohedral Bi (space group R-3m), O₂ molecules and Cl₂ molecules.", "Magnetism: no moments survive from a start with parallel spins.", "Band gap (PBE): 2.45 eV, indirect, from the zone-boundary point k = (0.5, 0.5, 0) to the zone-boundary point k = (1, 0, 0). The least direct gap is 2.52 eV, at the zone-boundary point k = (1, 0, 0). Spin–orbit coupling, which is left out, may narrow this gap. In our tests on 266 insulators with bismuth, pooled over methods from PBE and r²SCAN to hybrids and G₀W₀, it took 0.45 eV off the gap in the median, and up to 1.7. Here k is in the reciprocal axes of the conventional cell."]}, "run_times": {"this_calculation": ["PBE single point (16 atoms, 36 k-points, spin-polarised): 11 s on 4 vCPUs (AMD EPYC).", "PBE relaxation (16 atoms, 36 k-points, 9 steps): 14 s on 4 vCPUs (AMD EPYC).", "PBE relaxation (16 atoms, 128 k-points, 2 steps): 6 s on 16 vCPUs (AMD EPYC).", "PBE single point with band energies (16 atoms, 32 k-points, bands at 79 k-points): 10 s on 16 vCPUs (AMD EPYC).", "PBE single point with band energies, 2 runs (16 atoms, 32 k-points): 6 s (bands at 15 k-points) and 7 s (bands at 25 k-points) on 4 vCPUs (AMD EPYC).", "Together these used 6.8 vCPU-minutes."]}}